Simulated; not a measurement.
{"formula": "Ga2O3", "space_group": "Pbcn", "property": "shifts of the vibrations at Γ with pressure", "method": {"name": "harmonic modes at Γ, from force constants by perturbation theory in r²SCAN, in cells with 2% less and more volume, with the shape and atoms relaxed", "program": "The DFT code, with our own scripts for the modes and their slopes", "known_error": "In our tests on 14 insulators without moments, half of 62 measured slopes, all under 10 cm⁻¹ per GPa, were met within 0.4, and nine in ten within 1.1."}, "notes": ["A Grüneisen parameter is −d ln ν/d ln V, and a slope is that times the frequency over the bulk modulus, both at zero pressure and 0 K.", "In our tests, two codes' Grüneisen parameters differed by up to 0.15 for lines above 170 cm⁻¹, and mostly by up to 0.4 for those from 90 to 150, and none under 90 was compared. For a line near 90 cm⁻¹ that pressure softens fast, they were −5.9 and −4.4.", "Polar modes are taken at their transverse frequencies.", "The remaining notes are on the crystal's structure and ground state.", "The gap in r²SCAN is typically 20 to 30% too narrow, by our tests."], "caution": "The crystal's structure or ground state is in some doubt; see the notes after the results.", "values": {"highest_mode_slope_cm-1_per_GPa": 4.2, "highest_mode_gruneisen_parameter": 1.36, "least_gruneisen_parameter_of_modes_from_50_cm-1": 0.63, "modes": [{"frequency_cm-1": 139, "symmetry": "B1u", "allowed_in": "infrared", "gruneisen_parameter": 2.2, "slope_cm-1_per_GPa": 1.3, "kinetic_energy_and_motion": "Ga 90%"}, {"frequency_cm-1": 141, "symmetry": "B3u", "allowed_in": "infrared", "gruneisen_parameter": 0.7, "slope_cm-1_per_GPa": 0.4, "kinetic_energy_and_motion": "Ga 83%, O 17%"}, {"frequency_cm-1": 156, "symmetry": "B1g", "allowed_in": "Raman", "gruneisen_parameter": 2.0, "slope_cm-1_per_GPa": 1.3, "kinetic_energy_and_motion": "Ga 96%"}, {"frequency_cm-1": 163, "symmetry": "B3g", "allowed_in": "Raman", "gruneisen_parameter": 1.6, "slope_cm-1_per_GPa": 1.1, "kinetic_energy_and_motion": "Ga 96%"}, {"frequency_cm-1": 170, "symmetry": "Au", "allowed_in": "neither Raman nor infrared", "gruneisen_parameter": 0.63, "slope_cm-1_per_GPa": 0.5, "kinetic_energy_and_motion": "Ga 88%"}, {"frequency_cm-1": 172, "symmetry": "Au", "allowed_in": "neither Raman nor infrared", "gruneisen_parameter": 1.55, "slope_cm-1_per_GPa": 1.1, "kinetic_energy_and_motion": "Ga 97%"}, {"frequency_cm-1": 188, "symmetry": "Ag", "allowed_in": "Raman", "gruneisen_parameter": 1.32, "slope_cm-1_per_GPa": 1.1, "kinetic_energy_and_motion": "Ga 96%"}, {"frequency_cm-1": 203, "symmetry": "B3g", "allowed_in": "Raman", "gruneisen_parameter": 1.23, "slope_cm-1_per_GPa": 1.1, "kinetic_energy_and_motion": "Ga 93%"}, {"frequency_cm-1": 206, "symmetry": "B2u", "allowed_in": "infrared", "gruneisen_parameter": 1.86, "slope_cm-1_per_GPa": 1.6, "kinetic_energy_and_motion": "Ga 93%"}, {"frequency_cm-1": 209, "symmetry": "B1g", "allowed_in": "Raman", "gruneisen_parameter": 1.93, "slope_cm-1_per_GPa": 1.7, "kinetic_energy_and_motion": "Ga 88%"}, {"frequency_cm-1": 216, "symmetry": "B2g", "allowed_in": "Raman", "gruneisen_parameter": 1.64, "slope_cm-1_per_GPa": 1.5, "kinetic_energy_and_motion": "Ga 96%"}, {"frequency_cm-1": 220, "symmetry": "Ag", "allowed_in": "Raman", "gruneisen_parameter": 1.71, "slope_cm-1_per_GPa": 1.6, "kinetic_energy_and_motion": "Ga 91%"}, {"frequency_cm-1": 230, "symmetry": "B3u", "allowed_in": "infrared", "gruneisen_parameter": 2.18, "slope_cm-1_per_GPa": 2.1, "kinetic_energy_and_motion": "Ga 90%"}, {"frequency_cm-1": 243, "symmetry": "B3g", "allowed_in": "Raman", "gruneisen_parameter": 1.7, "slope_cm-1_per_GPa": 1.8, "kinetic_energy_and_motion": "Ga 99%"}, {"frequency_cm-1": 245, "symmetry": "B2g", "allowed_in": "Raman", "gruneisen_parameter": 1.92, "slope_cm-1_per_GPa": 2.0, "kinetic_energy_and_motion": "Ga 94%"}, {"frequency_cm-1": 249, "symmetry": "B1u", "allowed_in": "infrared", "gruneisen_parameter": 1.05, "slope_cm-1_per_GPa": 1.1, "kinetic_energy_and_motion": "Ga 77%, O 23%"}, {"frequency_cm-1": 252, "symmetry": "B1g", "allowed_in": "Raman", "gruneisen_parameter": 1.09, "slope_cm-1_per_GPa": 1.2, "kinetic_energy_and_motion": "Ga 96%"}, {"frequency_cm-1": 274, "symmetry": "B3u", "allowed_in": "infrared", "gruneisen_parameter": 1.87, "slope_cm-1_per_GPa": 2.2, "kinetic_energy_and_motion": "O 69%, Ga 31%; stretches Ga–O"}, {"frequency_cm-1": 283, "symmetry": "Ag", "allowed_in": "Raman", "gruneisen_parameter": 2.38, "slope_cm-1_per_GPa": 2.9, "kinetic_energy_and_motion": "Ga 63%, O 37%"}, {"frequency_cm-1": 287, "symmetry": "Au", "allowed_in": "neither Raman nor infrared", "gruneisen_parameter": 1.54, "slope_cm-1_per_GPa": 1.9, "kinetic_energy_and_motion": "Ga 99%"}, {"frequency_cm-1": 302, "symmetry": "B2g", "allowed_in": "Raman", "gruneisen_parameter": 2.47, "slope_cm-1_per_GPa": 3.2, "kinetic_energy_and_motion": "O 86%"}, {"frequency_cm-1": 314, "symmetry": "B1u", "allowed_in": "infrared", "gruneisen_parameter": 2.35, "slope_cm-1_per_GPa": 3.1, "kinetic_energy_and_motion": "O 84%, Ga 16%"}, {"frequency_cm-1": 326, "symmetry": "Ag", "allowed_in": "Raman", "gruneisen_parameter": 1.4, "slope_cm-1_per_GPa": 1.9, "kinetic_energy_and_motion": "O 66%, Ga 34%"}, {"frequency_cm-1": 336, "symmetry": "B2u", "allowed_in": "infrared", "gruneisen_parameter": 1.62, "slope_cm-1_per_GPa": 2.3, "kinetic_energy_and_motion": "Ga 58%, O 42%"}, {"frequency_cm-1": 337, "symmetry": "B3g", "allowed_in": "Raman", "gruneisen_parameter": 0.73, "slope_cm-1_per_GPa": 1.0, "kinetic_energy_and_motion": "O 97%"}, {"frequency_cm-1": 357, "symmetry": "B3u", "allowed_in": "infrared", "gruneisen_parameter": 2.7, "slope_cm-1_per_GPa": 4.1, "kinetic_energy_and_motion": "O 95%; stretches Ga–O"}, {"frequency_cm-1": 363, "symmetry": "B1u", "allowed_in": "infrared", "gruneisen_parameter": 2.11, "slope_cm-1_per_GPa": 3.2, "kinetic_energy_and_motion": "O 74%, Ga 26%; stretches Ga–O"}, {"frequency_cm-1": 369, "symmetry": "B2u", "allowed_in": "infrared", "gruneisen_parameter": 1.73, "slope_cm-1_per_GPa": 2.7, "kinetic_energy_and_motion": "Ga 61%, O 39%"}, {"frequency_cm-1": 372, "symmetry": "B1g", "allowed_in": "Raman", "gruneisen_parameter": 1.52, "slope_cm-1_per_GPa": 2.4, "kinetic_energy_and_motion": "O 87%"}, {"frequency_cm-1": 378, "symmetry": "Au", "allowed_in": "neither Raman nor infrared", "gruneisen_parameter": 1.54, "slope_cm-1_per_GPa": 2.5, "kinetic_energy_and_motion": "O 94%"}, {"frequency_cm-1": 380, "symmetry": "B2g", "allowed_in": "Raman", "gruneisen_parameter": 1.22, "slope_cm-1_per_GPa": 2.0, "kinetic_energy_and_motion": "Ga 85%"}, {"frequency_cm-1": 411, "symmetry": "Ag", "allowed_in": "Raman", "gruneisen_parameter": 1.6, "slope_cm-1_per_GPa": 2.8, "kinetic_energy_and_motion": "O 88%; stretches Ga–O"}, {"frequency_cm-1": 421, "symmetry": "B3u", "allowed_in": "infrared", "gruneisen_parameter": 2.02, "slope_cm-1_per_GPa": 3.6, "kinetic_energy_and_motion": "O 89%; stretches Ga–O"}, {"frequency_cm-1": 437, "symmetry": "B1u", "allowed_in": "infrared", "gruneisen_parameter": 2.06, "slope_cm-1_per_GPa": 3.8, "kinetic_energy_and_motion": "O 98%; stretches Ga–O"}, {"frequency_cm-1": 444, "symmetry": "B1g", "allowed_in": "Raman", "gruneisen_parameter": 1.01, "slope_cm-1_per_GPa": 1.9, "kinetic_energy_and_motion": "O 99%"}, {"frequency_cm-1": 448, "symmetry": "B3g", "allowed_in": "Raman", "gruneisen_parameter": 1.25, "slope_cm-1_per_GPa": 2.4, "kinetic_energy_and_motion": "O 96%"}, {"frequency_cm-1": 462, "symmetry": "B2g", "allowed_in": "Raman", "gruneisen_parameter": 1.35, "slope_cm-1_per_GPa": 2.6, "kinetic_energy_and_motion": "O 100%"}, {"frequency_cm-1": 480, "symmetry": "B1g", "allowed_in": "Raman", "gruneisen_parameter": 1.77, "slope_cm-1_per_GPa": 3.6, "kinetic_energy_and_motion": "O 97%; stretches Ga–O"}, {"frequency_cm-1": 482, "symmetry": "Au", "allowed_in": "neither Raman nor infrared", "gruneisen_parameter": 1.87, "slope_cm-1_per_GPa": 3.8, "kinetic_energy_and_motion": "O 91%; stretches Ga–O"}, {"frequency_cm-1": 485, "symmetry": "B1u", "allowed_in": "infrared", "gruneisen_parameter": 1.62, "slope_cm-1_per_GPa": 3.3, "kinetic_energy_and_motion": "O 95%; stretches Ga–O"}, {"frequency_cm-1": 486, "symmetry": "B2u", "allowed_in": "infrared", "gruneisen_parameter": 1.77, "slope_cm-1_per_GPa": 3.6, "kinetic_energy_and_motion": "O 90%; stretches Ga–O"}, {"frequency_cm-1": 490, "symmetry": "B3g", "allowed_in": "Raman", "gruneisen_parameter": 2.03, "slope_cm-1_per_GPa": 4.2, "kinetic_energy_and_motion": "O 98%; stretches Ga–O"}, {"frequency_cm-1": 555, "symmetry": "Au", "allowed_in": "neither Raman nor infrared", "gruneisen_parameter": 1.72, "slope_cm-1_per_GPa": 4.0, "kinetic_energy_and_motion": "O 99%; stretches Ga–O"}, {"frequency_cm-1": 555, "symmetry": "B3u", "allowed_in": "infrared", "gruneisen_parameter": 1.57, "slope_cm-1_per_GPa": 3.7, "kinetic_energy_and_motion": "O 97%; stretches Ga–O"}, {"frequency_cm-1": 563, "symmetry": "B2u", "allowed_in": "infrared", "gruneisen_parameter": 1.33, "slope_cm-1_per_GPa": 3.2, "kinetic_energy_and_motion": "O 98%"}, {"frequency_cm-1": 569, "symmetry": "Ag", "allowed_in": "Raman", "gruneisen_parameter": 1.66, "slope_cm-1_per_GPa": 4.0, "kinetic_energy_and_motion": "O 97%; stretches Ga–O"}, {"frequency_cm-1": 595, "symmetry": "B3g", "allowed_in": "Raman", "gruneisen_parameter": 1.46, "slope_cm-1_per_GPa": 3.7, "kinetic_energy_and_motion": "O 98%; stretches Ga–O"}, {"frequency_cm-1": 602, "symmetry": "Ag", "allowed_in": "Raman", "gruneisen_parameter": 1.49, "slope_cm-1_per_GPa": 3.8, "kinetic_energy_and_motion": "O 99%; stretches Ga–O"}, {"frequency_cm-1": 612, "symmetry": "B3u", "allowed_in": "infrared", "gruneisen_parameter": 1.28, "slope_cm-1_per_GPa": 3.3, "kinetic_energy_and_motion": "O 98%; stretches Ga–O"}, {"frequency_cm-1": 618, "symmetry": "B2g", "allowed_in": "Raman", "gruneisen_parameter": 1.39, "slope_cm-1_per_GPa": 3.6, "kinetic_energy_and_motion": "O 97%; stretches Ga–O"}, {"frequency_cm-1": 620, "symmetry": "B1g", "allowed_in": "Raman", "gruneisen_parameter": 1.39, "slope_cm-1_per_GPa": 3.7, "kinetic_energy_and_motion": "O 99%; stretches Ga–O"}, {"frequency_cm-1": 638, "symmetry": "B2u", "allowed_in": "infrared", "gruneisen_parameter": 1.42, "slope_cm-1_per_GPa": 3.9, "kinetic_energy_and_motion": "O 99%; stretches Ga–O"}, {"frequency_cm-1": 646, "symmetry": "B1u", "allowed_in": "infrared", "gruneisen_parameter": 1.24, "slope_cm-1_per_GPa": 3.4, "kinetic_energy_and_motion": "O 91%; stretches Ga–O"}, {"frequency_cm-1": 662, "symmetry": "Au", "allowed_in": "neither Raman nor infrared", "gruneisen_parameter": 1.24, "slope_cm-1_per_GPa": 3.5, "kinetic_energy_and_motion": "O 99%; stretches Ga–O"}, {"frequency_cm-1": 665, "symmetry": "B2g", "allowed_in": "Raman", "gruneisen_parameter": 1.32, "slope_cm-1_per_GPa": 3.7, "kinetic_energy_and_motion": "O 93%; stretches Ga–O"}, {"frequency_cm-1": 733, "symmetry": "B3g", "allowed_in": "Raman", "gruneisen_parameter": 1.35, "slope_cm-1_per_GPa": 4.2, "kinetic_energy_and_motion": "O 98%; stretches Ga–O"}, {"frequency_cm-1": 736, "symmetry": "B1g", "allowed_in": "Raman", "gruneisen_parameter": 1.36, "slope_cm-1_per_GPa": 4.2, "kinetic_energy_and_motion": "O 98%; stretches Ga–O"}], "bulk_modulus_GPa": 236, "percent_change_of_axes_for_1_percent_of_volume": {"a": 0.36, "b": 0.3, "c": 0.34}}, "measured": ["Measured on Ga2O3 (β, C2/m): bulk modulus 185 GPa (Voigt average from measured single-crystal stiffnesses).", "Measured on Ga2O3 (β, C2/m): bulk modulus 185 GPa (single crystal)."], "structure": {"cell": {"a": 7.351, "b": 4.996, "c": 5.11}, "sites": [["Ga", "8d", 0.1138, 0.2473, 0.0286], ["O", "4c", 0, 0.9525, 0.25], ["O", "8d", 0.1538, 0.3925, 0.3971]], "relaxed_in": "r²SCAN", "starting_structure": "a calculated one from the Materials Cloud three-dimensional crystals database, as copied in the data set Massive Atomic Diversity"}, "ground_state": {"method": "r²SCAN", "program": "dft", "energy_above_hull_meV_per_atom": 77, "magnetic_order": "none"}, "notes_on_the_results": {"notes": ["A separate calculation of its harmonic spectrum, by frozen waves, found no imaginary mode at its own wavevectors.", "The remaining notes are on the crystal's structure and ground state.", "The crystal lies 77 meV per atom above another structure of this formula, a measured one (COD 2004987) in space group C2/m."]}, "run_times": {"this_property": ["r²SCAN relaxation in a fixed cell, 6 runs (20 atoms, 192 k-points): from 11 s (2 steps) to 17 s (4 steps) on 16 vCPUs, summing to 80 s.", "r²SCAN DFPT Γ-point phonons with their ground state, 3 runs (20 atoms, 75 k-points): 30 to 32 s each on 16 vCPUs (AMD EPYC), summing to 93 s.", "Together these used 46 vCPU-minutes."]}}